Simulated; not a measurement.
{"series": "the Si vacancy in a stack of SiO₂ on Si(001) (model 3), by its depth at interface 1, Si(001) under SiO₂", "what_changes": "its depth, and with it the local bonds and strain, and the potential of any built-in field, which in a glass is an accident of this small cell", "about": "These values are gathered from the members' own records, and the series may have further members that aren't given here. A pair of members is compared in the methods that have both. The methods disagree on it if two put it in opposite orders, each by more than any stated margin, and it's otherwise too close to tell if one is within that margin. Signs are counted likewise. A percentage is null where the mean size is within the margin. Agreement between methods doesn't show that they're right.", "quantities": [{"quantity": "the level +2/+1, in eV over the valence edge of Si", "methods_and_checks": ["Plane-wave PAW DFT, with waves that fade out about a cutoff of 510 eV and end at 561, the one k-point (¼, ¼, ¼) and 0.01 eV of Gaussian smearing. The meta-GGA r²SCAN and the screened hybrid HSE06 each relaxed all the atoms, at a fixed lattice. Each cell is a periodic stack of 200 to 350 atoms or so, and a charge's images are corrected for in a model of layered dielectrics. Each charge has the lowest form that a search found near that site with the charge kept at the defect. Where a level lies outside the stack's gap, one of its charges is only metastable, and may lie several eV over a form that gives its carrier to the bands. A layer's band edges are calculated apart, in the same functional on a k-mesh, and lined up by the potential at its inner atoms. They are the bulk material's, and lack a thin layer's confinement, though a monolayer's are those of the lone sheet. A crystal's have r²SCAN's shift from spin–orbit coupling, which nothing else has, and a glass's lie in the tails of its bands. Against 10 measured levels of dangling bonds at Si and SiC under SiO₂, HSE06 was 0.58 eV off on average (28% of the gap). That failed our check, as it did no better between like cases than predicting no change. On Si its +1/0 levels were on average 0.31 eV too low (28%), and its 0/−1 levels 0.13 eV too high (12%). On SiC those of a C adatom over a second-layer C, which may not be the measured centre, were 2.01 eV too high (62%). Against 46 measured levels of main-group defects in bulk crystals, placed in the middle of such stacks' channels, HSE06 gave a value for 43, and was 0.13 eV off on average (7% of the gap). That missed our marks, but beat predicting no change between like cases. Against 24 measured levels of transition metals placed likewise, HSE06 was 0.18 eV off on average (13% of the gap). That passed our check. Against 9 measured levels in insulators, which are less surely assigned, HSE06 gave a value for 7, and was 0.54 eV off on average (8% of the insulator's calculated gap), mostly too low. That missed our marks, but beat predicting no change between like cases. Against 36 measured valence offsets at insulators, HSE06 was 0.73 eV off on average (36% of their size), mostly too low. That missed our marks, but beat predicting no change between like cases. HSE06's isotropic hyperfine couplings were a median of 22% from 9 measured ones. That missed our marks, but beat predicting no change between like cases. On SiO₂ on Si(001) (model 3): The disorder of so small a cell leaves a built-in field of about 0.5 V/nm in the film, in HSE06, which shifts its levels with depth."], "members": [{"member": "7.6 Å into the Si from interface 1, Si(001) under SiO₂ (at Si64, which was bonded to four Si)", "HSE06": -0.24, "TASK": -0.48, "r²SCAN": -0.37}, {"member": "4.9 Å into the Si from interface 1, Si(001) under SiO₂ (at Si79, which was bonded to four Si)", "note": "In r²SCAN charge 0 lies 0.53 eV lower, by its relaxation alone, once the defect has moved to a site nearby, which isn't counted here. In r²SCAN charge −1 lies 0.50 eV lower, by its relaxation alone, once the defect has moved to a site nearby, which isn't counted here. In charge −1 the atoms ended in different forms in HSE06 and r²SCAN, so part of their difference is one of structure.", "HSE06": -0.24, "HISS": -0.19, "TASK": -0.42, "r²SCAN": -0.29}, {"member": "2.1 Å into the Si from interface 1, Si(001) under SiO₂ (at Si95, which was bonded to four Si)", "note": "In HSE06's charge +2, +1, 0, −1 and −2 a neighbouring Si has moved into the vacant site and left its own, which makes another defect. In HSE06 these atoms have left their sites in the clean stack, by up to 2.6 Å: in charge +2, +1, 0 and −1, O208. The energies and levels of such a charge include that rearrangement. In HSE06's charge +2, +1, 0 and −1 the defect's rebonding has left Si99 short of a bond, about 4 Å away and 0.9 Å into the Si from interface 1, Si(001) under SiO₂. In charge +1 and −1 an unpaired electron is centred there. In HSE06's charge −2 the defect's rebonding has left Si82 short of a bond, about 5 Å away and 3.3 Å into the Si from interface 1, Si(001) under SiO₂. A carrier on such an atom counts as staying at the defect, but the place given and the model of the images don't follow it there. ", "HSE06": -0.1, "HISS": -0.02, "r²SCAN": -0.21}]}, {"quantity": "the level +1/0, in eV over the valence edge of Si", "methods_and_checks": ["Plane-wave PAW DFT, with waves that fade out about a cutoff of 510 eV and end at 561, the one k-point (¼, ¼, ¼) and 0.01 eV of Gaussian smearing. The meta-GGA r²SCAN and the screened hybrid HSE06 each relaxed all the atoms, at a fixed lattice. Each cell is a periodic stack of 200 to 350 atoms or so, and a charge's images are corrected for in a model of layered dielectrics. Each charge has the lowest form that a search found near that site with the charge kept at the defect. Where a level lies outside the stack's gap, one of its charges is only metastable, and may lie several eV over a form that gives its carrier to the bands. A layer's band edges are calculated apart, in the same functional on a k-mesh, and lined up by the potential at its inner atoms. They are the bulk material's, and lack a thin layer's confinement, though a monolayer's are those of the lone sheet. A crystal's have r²SCAN's shift from spin–orbit coupling, which nothing else has, and a glass's lie in the tails of its bands. Against 10 measured levels of dangling bonds at Si and SiC under SiO₂, HSE06 was 0.58 eV off on average (28% of the gap). That failed our check, as it did no better between like cases than predicting no change. On Si its +1/0 levels were on average 0.31 eV too low (28%), and its 0/−1 levels 0.13 eV too high (12%). On SiC those of a C adatom over a second-layer C, which may not be the measured centre, were 2.01 eV too high (62%). Against 46 measured levels of main-group defects in bulk crystals, placed in the middle of such stacks' channels, HSE06 gave a value for 43, and was 0.13 eV off on average (7% of the gap). That missed our marks, but beat predicting no change between like cases. Against 24 measured levels of transition metals placed likewise, HSE06 was 0.18 eV off on average (13% of the gap). That passed our check. Against 9 measured levels in insulators, which are less surely assigned, HSE06 gave a value for 7, and was 0.54 eV off on average (8% of the insulator's calculated gap), mostly too low. That missed our marks, but beat predicting no change between like cases. Against 36 measured valence offsets at insulators, HSE06 was 0.73 eV off on average (36% of their size), mostly too low. That missed our marks, but beat predicting no change between like cases. HSE06's isotropic hyperfine couplings were a median of 22% from 9 measured ones. That missed our marks, but beat predicting no change between like cases. On SiO₂ on Si(001) (model 3): The disorder of so small a cell leaves a built-in field of about 0.5 V/nm in the film, in HSE06, which shifts its levels with depth."], "members": [{"member": "7.6 Å into the Si from interface 1, Si(001) under SiO₂ (at Si64, which was bonded to four Si)", "TASK": -0.05, "r²SCAN": 0.06}, {"member": "4.9 Å into the Si from interface 1, Si(001) under SiO₂ (at Si79, which was bonded to four Si)", "note": "In r²SCAN charge 0 lies 0.53 eV lower, by its relaxation alone, once the defect has moved to a site nearby, which isn't counted here. In r²SCAN charge −1 lies 0.50 eV lower, by its relaxation alone, once the defect has moved to a site nearby, which isn't counted here. In charge −1 the atoms ended in different forms in HSE06 and r²SCAN, so part of their difference is one of structure.", "HSE06": 0.12, "HISS": 0.23, "TASK": -0.07, "r²SCAN": -0.01}, {"member": "2.1 Å into the Si from interface 1, Si(001) under SiO₂ (at Si95, which was bonded to four Si)", "note": "In HSE06's charge +2, +1, 0, −1 and −2 a neighbouring Si has moved into the vacant site and left its own, which makes another defect. In HSE06 these atoms have left their sites in the clean stack, by up to 2.6 Å: in charge +2, +1, 0 and −1, O208. The energies and levels of such a charge include that rearrangement. In HSE06's charge +2, +1, 0 and −1 the defect's rebonding has left Si99 short of a bond, about 4 Å away and 0.9 Å into the Si from interface 1, Si(001) under SiO₂. In charge +1 and −1 an unpaired electron is centred there. In HSE06's charge −2 the defect's rebonding has left Si82 short of a bond, about 5 Å away and 3.3 Å into the Si from interface 1, Si(001) under SiO₂. A carrier on such an atom counts as staying at the defect, but the place given and the model of the images don't follow it there. "}]}, {"quantity": "the level 0/−1, in eV over the valence edge of Si", "methods_and_checks": ["Plane-wave PAW DFT, with waves that fade out about a cutoff of 510 eV and end at 561, the one k-point (¼, ¼, ¼) and 0.01 eV of Gaussian smearing. The meta-GGA r²SCAN and the screened hybrid HSE06 each relaxed all the atoms, at a fixed lattice. Each cell is a periodic stack of 200 to 350 atoms or so, and a charge's images are corrected for in a model of layered dielectrics. Each charge has the lowest form that a search found near that site with the charge kept at the defect. Where a level lies outside the stack's gap, one of its charges is only metastable, and may lie several eV over a form that gives its carrier to the bands. A layer's band edges are calculated apart, in the same functional on a k-mesh, and lined up by the potential at its inner atoms. They are the bulk material's, and lack a thin layer's confinement, though a monolayer's are those of the lone sheet. A crystal's have r²SCAN's shift from spin–orbit coupling, which nothing else has, and a glass's lie in the tails of its bands. Against 10 measured levels of dangling bonds at Si and SiC under SiO₂, HSE06 was 0.58 eV off on average (28% of the gap). That failed our check, as it did no better between like cases than predicting no change. On Si its +1/0 levels were on average 0.31 eV too low (28%), and its 0/−1 levels 0.13 eV too high (12%). On SiC those of a C adatom over a second-layer C, which may not be the measured centre, were 2.01 eV too high (62%). Against 46 measured levels of main-group defects in bulk crystals, placed in the middle of such stacks' channels, HSE06 gave a value for 43, and was 0.13 eV off on average (7% of the gap). That missed our marks, but beat predicting no change between like cases. Against 24 measured levels of transition metals placed likewise, HSE06 was 0.18 eV off on average (13% of the gap). That passed our check. Against 9 measured levels in insulators, which are less surely assigned, HSE06 gave a value for 7, and was 0.54 eV off on average (8% of the insulator's calculated gap), mostly too low. That missed our marks, but beat predicting no change between like cases. Against 36 measured valence offsets at insulators, HSE06 was 0.73 eV off on average (36% of their size), mostly too low. That missed our marks, but beat predicting no change between like cases. HSE06's isotropic hyperfine couplings were a median of 22% from 9 measured ones. That missed our marks, but beat predicting no change between like cases. On SiO₂ on Si(001) (model 3): The disorder of so small a cell leaves a built-in field of about 0.5 V/nm in the film, in HSE06, which shifts its levels with depth."], "members": [{"member": "7.6 Å into the Si from interface 1, Si(001) under SiO₂ (at Si64, which was bonded to four Si)", "HSE06": 0.67, "HISS": 0.84, "TASK": 0.47, "r²SCAN": 0.4}, {"member": "4.9 Å into the Si from interface 1, Si(001) under SiO₂ (at Si79, which was bonded to four Si)", "note": "In r²SCAN charge 0 lies 0.53 eV lower, by its relaxation alone, once the defect has moved to a site nearby, which isn't counted here. In r²SCAN charge −1 lies 0.50 eV lower, by its relaxation alone, once the defect has moved to a site nearby, which isn't counted here. In charge −1 the atoms ended in different forms in HSE06 and r²SCAN, so part of their difference is one of structure.", "HSE06": 0.66, "HISS": 1.0, "TASK": 0.5, "r²SCAN": 0.68}, {"member": "3.4 Å into the Si from interface 1, Si(001) under SiO₂ (at Si85, which was bonded to four Si)", "note": "In r²SCAN charge +1 lies 0.15 eV lower, by its relaxation alone, once the defect has moved to a site nearby, which isn't counted here. In r²SCAN charge 0 lies 0.69 eV lower, by its relaxation alone, once the defect has moved to a site nearby, which isn't counted here. In r²SCAN charge +2 is the lowest in part of the gap, by its relaxation alone, once the defect has moved to a site nearby, which isn't counted here. In HSE06 these atoms have left their sites in the clean stack, by up to 2.1 Å: in charge 0, −1 and −2, Si95 and Si98. The energies and levels of such a charge include that rearrangement. In charge −2 the atoms ended in different forms in HSE06 and r²SCAN, so part of their difference is one of structure.", "HSE06": 0.91, "HISS": 1.13, "TASK": 0.7, "r²SCAN": 0.6}, {"member": "2.1 Å into the Si from interface 1, Si(001) under SiO₂ (at Si95, which was bonded to four Si)", "note": "In HSE06's charge +2, +1, 0, −1 and −2 a neighbouring Si has moved into the vacant site and left its own, which makes another defect. In HSE06 these atoms have left their sites in the clean stack, by up to 2.6 Å: in charge +2, +1, 0 and −1, O208. The energies and levels of such a charge include that rearrangement. In HSE06's charge +2, +1, 0 and −1 the defect's rebonding has left Si99 short of a bond, about 4 Å away and 0.9 Å into the Si from interface 1, Si(001) under SiO₂. In charge +1 and −1 an unpaired electron is centred there. In HSE06's charge −2 the defect's rebonding has left Si82 short of a bond, about 5 Å away and 3.3 Å into the Si from interface 1, Si(001) under SiO₂. A carrier on such an atom counts as staying at the defect, but the place given and the model of the images don't follow it there. ", "HSE06": 0.73, "HISS": 0.89, "TASK": 0.42, "r²SCAN": 0.44}, {"member": "0.5 Å into the Si from interface 1, Si(001) under SiO₂ (at Si103, which was bonded to four Si)", "note": "In HSE06 these two charges are never the lowest together. In HSE06 these atoms have left their sites in the clean stack, by up to 2.2 Å: in charge 0, O200; in charge −2, Si95. The energies and levels of such a charge include that rearrangement. In HSE06's charge −2 the defect's rebonding has left Si85 short of a bond, about 4 Å away and 3.4 Å into the Si from interface 1, Si(001) under SiO₂. A carrier on such an atom counts as staying at the defect, but the place given doesn't follow it there.", "HSE06": 1.93, "HISS": 2.24, "TASK": 1.94, "r²SCAN": 1.58}], "agreement": {"margin": 0.05, "HISS against HSE06": {"on_each_member's_sign": {"agree": 5, "disagree": 0}, "on_each_pair's_order": {"agree": 7, "disagree": 1, "too_close_to_tell": 2}, "mean_difference": 0.24, "mean_absolute_difference_as_percent_of_the_mean_size": 24.5, "mean_absolute_difference_in_changes_between_members_as_percent_of_their_mean_size": 18.0}, "TASK against HSE06": {"on_each_member's_sign": {"agree": 5, "disagree": 0}, "on_each_pair's_order": {"agree": 7, "disagree": 1, "too_close_to_tell": 2}, "mean_difference": -0.174, "mean_absolute_difference_as_percent_of_the_mean_size": 18.2, "mean_absolute_difference_in_changes_between_members_as_percent_of_their_mean_size": 24.8}, "r²SCAN against HSE06": {"on_each_member's_sign": {"agree": 5, "disagree": 0}, "on_each_pair's_order": {"agree": 6, "disagree": 2, "too_close_to_tell": 2}, "mean_difference": -0.24, "mean_absolute_difference_as_percent_of_the_mean_size": 25.3, "mean_absolute_difference_in_changes_between_members_as_percent_of_their_mean_size": 28.1}}}, {"quantity": "the level −1/−2, in eV over the valence edge of Si", "methods_and_checks": ["Plane-wave PAW DFT, with waves that fade out about a cutoff of 510 eV and end at 561, the one k-point (¼, ¼, ¼) and 0.01 eV of Gaussian smearing. The meta-GGA r²SCAN and the screened hybrid HSE06 each relaxed all the atoms, at a fixed lattice. Each cell is a periodic stack of 200 to 350 atoms or so, and a charge's images are corrected for in a model of layered dielectrics. Each charge has the lowest form that a search found near that site with the charge kept at the defect. Where a level lies outside the stack's gap, one of its charges is only metastable, and may lie several eV over a form that gives its carrier to the bands. A layer's band edges are calculated apart, in the same functional on a k-mesh, and lined up by the potential at its inner atoms. They are the bulk material's, and lack a thin layer's confinement, though a monolayer's are those of the lone sheet. A crystal's have r²SCAN's shift from spin–orbit coupling, which nothing else has, and a glass's lie in the tails of its bands. Against 10 measured levels of dangling bonds at Si and SiC under SiO₂, HSE06 was 0.58 eV off on average (28% of the gap). That failed our check, as it did no better between like cases than predicting no change. On Si its +1/0 levels were on average 0.31 eV too low (28%), and its 0/−1 levels 0.13 eV too high (12%). On SiC those of a C adatom over a second-layer C, which may not be the measured centre, were 2.01 eV too high (62%). Against 46 measured levels of main-group defects in bulk crystals, placed in the middle of such stacks' channels, HSE06 gave a value for 43, and was 0.13 eV off on average (7% of the gap). That missed our marks, but beat predicting no change between like cases. Against 24 measured levels of transition metals placed likewise, HSE06 was 0.18 eV off on average (13% of the gap). That passed our check. Against 9 measured levels in insulators, which are less surely assigned, HSE06 gave a value for 7, and was 0.54 eV off on average (8% of the insulator's calculated gap), mostly too low. That missed our marks, but beat predicting no change between like cases. Against 36 measured valence offsets at insulators, HSE06 was 0.73 eV off on average (36% of their size), mostly too low. That missed our marks, but beat predicting no change between like cases. HSE06's isotropic hyperfine couplings were a median of 22% from 9 measured ones. That missed our marks, but beat predicting no change between like cases. On SiO₂ on Si(001) (model 3): The disorder of so small a cell leaves a built-in field of about 0.5 V/nm in the film, in HSE06, which shifts its levels with depth."], "members": [{"member": "7.6 Å into the Si from interface 1, Si(001) under SiO₂ (at Si64, which was bonded to four Si)", "HSE06": 0.95, "HISS": 1.3, "r²SCAN": 0.75}, {"member": "4.9 Å into the Si from interface 1, Si(001) under SiO₂ (at Si79, which was bonded to four Si)", "note": "In r²SCAN charge 0 lies 0.53 eV lower, by its relaxation alone, once the defect has moved to a site nearby, which isn't counted here. In r²SCAN charge −1 lies 0.50 eV lower, by its relaxation alone, once the defect has moved to a site nearby, which isn't counted here. In charge −1 the atoms ended in different forms in HSE06 and r²SCAN, so part of their difference is one of structure.", "HSE06": 0.82, "HISS": 1.16, "TASK": 0.52, "r²SCAN": 0.35}, {"member": "3.4 Å into the Si from interface 1, Si(001) under SiO₂ (at Si85, which was bonded to four Si)", "note": "In r²SCAN charge +1 lies 0.15 eV lower, by its relaxation alone, once the defect has moved to a site nearby, which isn't counted here. In r²SCAN charge 0 lies 0.69 eV lower, by its relaxation alone, once the defect has moved to a site nearby, which isn't counted here. In r²SCAN charge +2 is the lowest in part of the gap, by its relaxation alone, once the defect has moved to a site nearby, which isn't counted here. In HSE06 these atoms have left their sites in the clean stack, by up to 2.1 Å: in charge 0, −1 and −2, Si95 and Si98. The energies and levels of such a charge include that rearrangement. In charge −2 the atoms ended in different forms in HSE06 and r²SCAN, so part of their difference is one of structure.", "HSE06": 1.3, "HISS": 1.64, "TASK": 1.17, "r²SCAN": 1.03}, {"member": "2.1 Å into the Si from interface 1, Si(001) under SiO₂ (at Si95, which was bonded to four Si)", "note": "In HSE06's charge +2, +1, 0, −1 and −2 a neighbouring Si has moved into the vacant site and left its own, which makes another defect. In HSE06 these atoms have left their sites in the clean stack, by up to 2.6 Å: in charge +2, +1, 0 and −1, O208. The energies and levels of such a charge include that rearrangement. In HSE06's charge +2, +1, 0 and −1 the defect's rebonding has left Si99 short of a bond, about 4 Å away and 0.9 Å into the Si from interface 1, Si(001) under SiO₂. In charge +1 and −1 an unpaired electron is centred there. In HSE06's charge −2 the defect's rebonding has left Si82 short of a bond, about 5 Å away and 3.3 Å into the Si from interface 1, Si(001) under SiO₂. A carrier on such an atom counts as staying at the defect, but the place given and the model of the images don't follow it there. ", "HSE06": 1.45, "HISS": 1.96, "TASK": 1.12, "r²SCAN": 1.18}, {"member": "0.5 Å into the Si from interface 1, Si(001) under SiO₂ (at Si103, which was bonded to four Si)", "note": "In HSE06 these two charges are never the lowest together. In HSE06 these atoms have left their sites in the clean stack, by up to 2.2 Å: in charge 0, O200; in charge −2, Si95. The energies and levels of such a charge include that rearrangement. In HSE06's charge −2 the defect's rebonding has left Si85 short of a bond, about 4 Å away and 3.4 Å into the Si from interface 1, Si(001) under SiO₂. A carrier on such an atom counts as staying at the defect, but the place given doesn't follow it there.", "HSE06": 1.86, "HISS": 2.29, "TASK": 1.8, "r²SCAN": 1.67}]}, {"quantity": "the formation energy of charge +2, in eV, with atoms exchanged with their elements and the Fermi level at the valence edge of Si", "methods_and_checks": ["Plane-wave PAW DFT, with waves that fade out about a cutoff of 510 eV and end at 561, the one k-point (¼, ¼, ¼) and 0.01 eV of Gaussian smearing. The meta-GGA r²SCAN and the screened hybrid HSE06 each relaxed all the atoms, at a fixed lattice. Each cell is a periodic stack of 200 to 350 atoms or so, and a charge's images are corrected for in a model of layered dielectrics. Each charge has the lowest form that a search found near that site with the charge kept at the defect. Where a level lies outside the stack's gap, one of its charges is only metastable, and may lie several eV over a form that gives its carrier to the bands. A layer's band edges are calculated apart, in the same functional on a k-mesh, and lined up by the potential at its inner atoms. They are the bulk material's, and lack a thin layer's confinement, though a monolayer's are those of the lone sheet. A crystal's have r²SCAN's shift from spin–orbit coupling, which nothing else has, and a glass's lie in the tails of its bands. Against 10 measured levels of dangling bonds at Si and SiC under SiO₂, HSE06 was 0.58 eV off on average (28% of the gap). That failed our check, as it did no better between like cases than predicting no change. On Si its +1/0 levels were on average 0.31 eV too low (28%), and its 0/−1 levels 0.13 eV too high (12%). On SiC those of a C adatom over a second-layer C, which may not be the measured centre, were 2.01 eV too high (62%). Against 46 measured levels of main-group defects in bulk crystals, placed in the middle of such stacks' channels, HSE06 gave a value for 43, and was 0.13 eV off on average (7% of the gap). That missed our marks, but beat predicting no change between like cases. Against 24 measured levels of transition metals placed likewise, HSE06 was 0.18 eV off on average (13% of the gap). That passed our check. Against 9 measured levels in insulators, which are less surely assigned, HSE06 gave a value for 7, and was 0.54 eV off on average (8% of the insulator's calculated gap), mostly too low. That missed our marks, but beat predicting no change between like cases. Against 36 measured valence offsets at insulators, HSE06 was 0.73 eV off on average (36% of their size), mostly too low. That missed our marks, but beat predicting no change between like cases. HSE06's isotropic hyperfine couplings were a median of 22% from 9 measured ones. That missed our marks, but beat predicting no change between like cases. On SiO₂ on Si(001) (model 3): The disorder of so small a cell leaves a built-in field of about 0.5 V/nm in the film, in HSE06, which shifts its levels with depth."], "members": [{"member": "7.6 Å into the Si from interface 1, Si(001) under SiO₂ (at Si64, which was bonded to four Si)", "HSE06": 4.1, "HISS": 4.25, "r²SCAN": 4.2}, {"member": "4.9 Å into the Si from interface 1, Si(001) under SiO₂ (at Si79, which was bonded to four Si)", "note": "In r²SCAN charge 0 lies 0.53 eV lower, by its relaxation alone, once the defect has moved to a site nearby, which isn't counted here. In r²SCAN charge −1 lies 0.50 eV lower, by its relaxation alone, once the defect has moved to a site nearby, which isn't counted here. In charge −1 the atoms ended in different forms in HSE06 and r²SCAN, so part of their difference is one of structure.", "HSE06": 3.83, "HISS": 4.03, "r²SCAN": 3.86}, {"member": "2.1 Å into the Si from interface 1, Si(001) under SiO₂ (at Si95, which was bonded to four Si)", "note": "In HSE06's charge +2, +1, 0, −1 and −2 a neighbouring Si has moved into the vacant site and left its own, which makes another defect. In HSE06 these atoms have left their sites in the clean stack, by up to 2.6 Å: in charge +2, +1, 0 and −1, O208. The energies and levels of such a charge include that rearrangement. In HSE06's charge +2, +1, 0 and −1 the defect's rebonding has left Si99 short of a bond, about 4 Å away and 0.9 Å into the Si from interface 1, Si(001) under SiO₂. In charge +1 and −1 an unpaired electron is centred there. In HSE06's charge −2 the defect's rebonding has left Si82 short of a bond, about 5 Å away and 3.3 Å into the Si from interface 1, Si(001) under SiO₂. A carrier on such an atom counts as staying at the defect, but the place given and the model of the images don't follow it there. ", "HSE06": 1.68, "HISS": 1.53, "r²SCAN": 2.05}], "agreement": {"margin": 0.05, "all methods": {"on_each_member's_sign": {"agree": 3, "disagree": 0}, "on_each_pair's_order": {"agree": 3, "disagree": 0}}, "HISS against HSE06": {"on_each_member's_sign": {"agree": 3, "disagree": 0}, "on_each_pair's_order": {"agree": 3, "disagree": 0}, "mean_difference": 0.0667, "mean_absolute_difference_as_percent_of_the_mean_size": 5.2, "mean_absolute_difference_in_changes_between_members_as_percent_of_their_mean_size": 14.5}, "r²SCAN against HSE06": {"on_each_member's_sign": {"agree": 3, "disagree": 0}, "on_each_pair's_order": {"agree": 3, "disagree": 0}, "mean_difference": 0.167, "mean_absolute_difference_as_percent_of_the_mean_size": 5.2, "mean_absolute_difference_in_changes_between_members_as_percent_of_their_mean_size": 14.0}}}, {"quantity": "the formation energy of charge +1, in eV, with atoms exchanged with their elements and the Fermi level at the valence edge of Si", "methods_and_checks": ["Plane-wave PAW DFT, with waves that fade out about a cutoff of 510 eV and end at 561, the one k-point (¼, ¼, ¼) and 0.01 eV of Gaussian smearing. The meta-GGA r²SCAN and the screened hybrid HSE06 each relaxed all the atoms, at a fixed lattice. Each cell is a periodic stack of 200 to 350 atoms or so, and a charge's images are corrected for in a model of layered dielectrics. Each charge has the lowest form that a search found near that site with the charge kept at the defect. Where a level lies outside the stack's gap, one of its charges is only metastable, and may lie several eV over a form that gives its carrier to the bands. A layer's band edges are calculated apart, in the same functional on a k-mesh, and lined up by the potential at its inner atoms. They are the bulk material's, and lack a thin layer's confinement, though a monolayer's are those of the lone sheet. A crystal's have r²SCAN's shift from spin–orbit coupling, which nothing else has, and a glass's lie in the tails of its bands. Against 10 measured levels of dangling bonds at Si and SiC under SiO₂, HSE06 was 0.58 eV off on average (28% of the gap). That failed our check, as it did no better between like cases than predicting no change. On Si its +1/0 levels were on average 0.31 eV too low (28%), and its 0/−1 levels 0.13 eV too high (12%). On SiC those of a C adatom over a second-layer C, which may not be the measured centre, were 2.01 eV too high (62%). Against 46 measured levels of main-group defects in bulk crystals, placed in the middle of such stacks' channels, HSE06 gave a value for 43, and was 0.13 eV off on average (7% of the gap). That missed our marks, but beat predicting no change between like cases. Against 24 measured levels of transition metals placed likewise, HSE06 was 0.18 eV off on average (13% of the gap). That passed our check. Against 9 measured levels in insulators, which are less surely assigned, HSE06 gave a value for 7, and was 0.54 eV off on average (8% of the insulator's calculated gap), mostly too low. That missed our marks, but beat predicting no change between like cases. Against 36 measured valence offsets at insulators, HSE06 was 0.73 eV off on average (36% of their size), mostly too low. That missed our marks, but beat predicting no change between like cases. HSE06's isotropic hyperfine couplings were a median of 22% from 9 measured ones. That missed our marks, but beat predicting no change between like cases. On SiO₂ on Si(001) (model 3): The disorder of so small a cell leaves a built-in field of about 0.5 V/nm in the film, in HSE06, which shifts its levels with depth."], "members": [{"member": "7.6 Å into the Si from interface 1, Si(001) under SiO₂ (at Si64, which was bonded to four Si)", "HSE06": 3.86, "HISS": 4.11, "r²SCAN": 3.83}, {"member": "4.9 Å into the Si from interface 1, Si(001) under SiO₂ (at Si79, which was bonded to four Si)", "note": "In r²SCAN charge 0 lies 0.53 eV lower, by its relaxation alone, once the defect has moved to a site nearby, which isn't counted here. In r²SCAN charge −1 lies 0.50 eV lower, by its relaxation alone, once the defect has moved to a site nearby, which isn't counted here. In charge −1 the atoms ended in different forms in HSE06 and r²SCAN, so part of their difference is one of structure.", "HSE06": 3.59, "HISS": 3.85, "r²SCAN": 3.57}, {"member": "2.1 Å into the Si from interface 1, Si(001) under SiO₂ (at Si95, which was bonded to four Si)", "note": "In HSE06's charge +2, +1, 0, −1 and −2 a neighbouring Si has moved into the vacant site and left its own, which makes another defect. In HSE06 these atoms have left their sites in the clean stack, by up to 2.6 Å: in charge +2, +1, 0 and −1, O208. The energies and levels of such a charge include that rearrangement. In HSE06's charge +2, +1, 0 and −1 the defect's rebonding has left Si99 short of a bond, about 4 Å away and 0.9 Å into the Si from interface 1, Si(001) under SiO₂. In charge +1 and −1 an unpaired electron is centred there. In HSE06's charge −2 the defect's rebonding has left Si82 short of a bond, about 5 Å away and 3.3 Å into the Si from interface 1, Si(001) under SiO₂. A carrier on such an atom counts as staying at the defect, but the place given and the model of the images don't follow it there. ", "HSE06": 1.57, "HISS": 1.51, "r²SCAN": 1.83}], "agreement": {"margin": 0.05, "all methods": {"on_each_member's_sign": {"agree": 3, "disagree": 0}, "on_each_pair's_order": {"agree": 3, "disagree": 0}}, "HISS against HSE06": {"on_each_member's_sign": {"agree": 3, "disagree": 0}, "on_each_pair's_order": {"agree": 3, "disagree": 0}, "mean_difference": 0.15, "mean_absolute_difference_as_percent_of_the_mean_size": 6.3, "mean_absolute_difference_in_changes_between_members_as_percent_of_their_mean_size": 14.0}, "r²SCAN against HSE06": {"on_each_member's_sign": {"agree": 3, "disagree": 0}, "on_each_pair's_order": {"agree": 3, "disagree": 0}, "mean_difference": 0.07, "mean_absolute_difference_as_percent_of_the_mean_size": 3.4, "mean_absolute_difference_in_changes_between_members_as_percent_of_their_mean_size": 12.7}}}, {"quantity": "the formation energy of charge 0, in eV, with atoms exchanged with their elements", "methods_and_checks": ["Plane-wave PAW DFT, with waves that fade out about a cutoff of 510 eV and end at 561, the one k-point (¼, ¼, ¼) and 0.01 eV of Gaussian smearing. The meta-GGA r²SCAN and the screened hybrid HSE06 each relaxed all the atoms, at a fixed lattice. Each cell is a periodic stack of 200 to 350 atoms or so, and a charge's images are corrected for in a model of layered dielectrics. Each charge has the lowest form that a search found near that site with the charge kept at the defect. Where a level lies outside the stack's gap, one of its charges is only metastable, and may lie several eV over a form that gives its carrier to the bands. A layer's band edges are calculated apart, in the same functional on a k-mesh, and lined up by the potential at its inner atoms. They are the bulk material's, and lack a thin layer's confinement, though a monolayer's are those of the lone sheet. A crystal's have r²SCAN's shift from spin–orbit coupling, which nothing else has, and a glass's lie in the tails of its bands. Against 10 measured levels of dangling bonds at Si and SiC under SiO₂, HSE06 was 0.58 eV off on average (28% of the gap). That failed our check, as it did no better between like cases than predicting no change. On Si its +1/0 levels were on average 0.31 eV too low (28%), and its 0/−1 levels 0.13 eV too high (12%). On SiC those of a C adatom over a second-layer C, which may not be the measured centre, were 2.01 eV too high (62%). Against 46 measured levels of main-group defects in bulk crystals, placed in the middle of such stacks' channels, HSE06 gave a value for 43, and was 0.13 eV off on average (7% of the gap). That missed our marks, but beat predicting no change between like cases. Against 24 measured levels of transition metals placed likewise, HSE06 was 0.18 eV off on average (13% of the gap). That passed our check. Against 9 measured levels in insulators, which are less surely assigned, HSE06 gave a value for 7, and was 0.54 eV off on average (8% of the insulator's calculated gap), mostly too low. That missed our marks, but beat predicting no change between like cases. Against 36 measured valence offsets at insulators, HSE06 was 0.73 eV off on average (36% of their size), mostly too low. That missed our marks, but beat predicting no change between like cases. HSE06's isotropic hyperfine couplings were a median of 22% from 9 measured ones. That missed our marks, but beat predicting no change between like cases. On SiO₂ on Si(001) (model 3): The disorder of so small a cell leaves a built-in field of about 0.5 V/nm in the film, in HSE06, which shifts its levels with depth."], "members": [{"member": "7.6 Å into the Si from interface 1, Si(001) under SiO₂ (at Si64, which was bonded to four Si)", "HSE06": 4.0, "HISS": 4.56, "r²SCAN": 3.89}, {"member": "4.9 Å into the Si from interface 1, Si(001) under SiO₂ (at Si79, which was bonded to four Si)", "note": "In r²SCAN charge 0 lies 0.53 eV lower, by its relaxation alone, once the defect has moved to a site nearby, which isn't counted here. In r²SCAN charge −1 lies 0.50 eV lower, by its relaxation alone, once the defect has moved to a site nearby, which isn't counted here. In charge −1 the atoms ended in different forms in HSE06 and r²SCAN, so part of their difference is one of structure.", "HSE06": 3.72, "HISS": 4.07, "r²SCAN": 3.56}, {"member": "3.4 Å into the Si from interface 1, Si(001) under SiO₂ (at Si85, which was bonded to four Si)", "note": "In r²SCAN charge +1 lies 0.15 eV lower, by its relaxation alone, once the defect has moved to a site nearby, which isn't counted here. In r²SCAN charge 0 lies 0.69 eV lower, by its relaxation alone, once the defect has moved to a site nearby, which isn't counted here. In r²SCAN charge +2 is the lowest in part of the gap, by its relaxation alone, once the defect has moved to a site nearby, which isn't counted here. In HSE06 these atoms have left their sites in the clean stack, by up to 2.1 Å: in charge 0, −1 and −2, Si95 and Si98. The energies and levels of such a charge include that rearrangement. In charge −2 the atoms ended in different forms in HSE06 and r²SCAN, so part of their difference is one of structure.", "HSE06": 3.52, "HISS": 3.96, "r²SCAN": 3.49}, {"member": "2.1 Å into the Si from interface 1, Si(001) under SiO₂ (at Si95, which was bonded to four Si)", "note": "In HSE06's charge +2, +1, 0, −1 and −2 a neighbouring Si has moved into the vacant site and left its own, which makes another defect. In HSE06 these atoms have left their sites in the clean stack, by up to 2.6 Å: in charge +2, +1, 0 and −1, O208. The energies and levels of such a charge include that rearrangement. In HSE06's charge +2, +1, 0 and −1 the defect's rebonding has left Si99 short of a bond, about 4 Å away and 0.9 Å into the Si from interface 1, Si(001) under SiO₂. In charge +1 and −1 an unpaired electron is centred there. In HSE06's charge −2 the defect's rebonding has left Si82 short of a bond, about 5 Å away and 3.3 Å into the Si from interface 1, Si(001) under SiO₂. A carrier on such an atom counts as staying at the defect, but the place given and the model of the images don't follow it there. ", "HSE06": 2.04, "HISS": 2.28, "r²SCAN": 2.01}, {"member": "0.5 Å into the Si from interface 1, Si(001) under SiO₂ (at Si103, which was bonded to four Si)", "note": "In HSE06 these atoms have left their sites in the clean stack, by up to 2.2 Å: in charge 0, O200; in charge −2, Si95. The energies and levels of such a charge include that rearrangement. In HSE06's charge −2 the defect's rebonding has left Si85 short of a bond, about 4 Å away and 3.4 Å into the Si from interface 1, Si(001) under SiO₂. A carrier on such an atom counts as staying at the defect, but the place given doesn't follow it there."}]}, {"quantity": "the formation energy of charge −1, in eV, with atoms exchanged with their elements and the Fermi level at the valence edge of Si", "methods_and_checks": ["Plane-wave PAW DFT, with waves that fade out about a cutoff of 510 eV and end at 561, the one k-point (¼, ¼, ¼) and 0.01 eV of Gaussian smearing. The meta-GGA r²SCAN and the screened hybrid HSE06 each relaxed all the atoms, at a fixed lattice. Each cell is a periodic stack of 200 to 350 atoms or so, and a charge's images are corrected for in a model of layered dielectrics. Each charge has the lowest form that a search found near that site with the charge kept at the defect. Where a level lies outside the stack's gap, one of its charges is only metastable, and may lie several eV over a form that gives its carrier to the bands. A layer's band edges are calculated apart, in the same functional on a k-mesh, and lined up by the potential at its inner atoms. They are the bulk material's, and lack a thin layer's confinement, though a monolayer's are those of the lone sheet. A crystal's have r²SCAN's shift from spin–orbit coupling, which nothing else has, and a glass's lie in the tails of its bands. Against 10 measured levels of dangling bonds at Si and SiC under SiO₂, HSE06 was 0.58 eV off on average (28% of the gap). That failed our check, as it did no better between like cases than predicting no change. On Si its +1/0 levels were on average 0.31 eV too low (28%), and its 0/−1 levels 0.13 eV too high (12%). On SiC those of a C adatom over a second-layer C, which may not be the measured centre, were 2.01 eV too high (62%). Against 46 measured levels of main-group defects in bulk crystals, placed in the middle of such stacks' channels, HSE06 gave a value for 43, and was 0.13 eV off on average (7% of the gap). That missed our marks, but beat predicting no change between like cases. Against 24 measured levels of transition metals placed likewise, HSE06 was 0.18 eV off on average (13% of the gap). That passed our check. Against 9 measured levels in insulators, which are less surely assigned, HSE06 gave a value for 7, and was 0.54 eV off on average (8% of the insulator's calculated gap), mostly too low. That missed our marks, but beat predicting no change between like cases. Against 36 measured valence offsets at insulators, HSE06 was 0.73 eV off on average (36% of their size), mostly too low. That missed our marks, but beat predicting no change between like cases. HSE06's isotropic hyperfine couplings were a median of 22% from 9 measured ones. That missed our marks, but beat predicting no change between like cases. On SiO₂ on Si(001) (model 3): The disorder of so small a cell leaves a built-in field of about 0.5 V/nm in the film, in HSE06, which shifts its levels with depth."], "members": [{"member": "7.6 Å into the Si from interface 1, Si(001) under SiO₂ (at Si64, which was bonded to four Si)", "HSE06": 4.67, "HISS": 5.39, "r²SCAN": 4.3}, {"member": "4.9 Å into the Si from interface 1, Si(001) under SiO₂ (at Si79, which was bonded to four Si)", "note": "In r²SCAN charge 0 lies 0.53 eV lower, by its relaxation alone, once the defect has moved to a site nearby, which isn't counted here. In r²SCAN charge −1 lies 0.50 eV lower, by its relaxation alone, once the defect has moved to a site nearby, which isn't counted here. In charge −1 the atoms ended in different forms in HSE06 and r²SCAN, so part of their difference is one of structure.", "HSE06": 4.38, "HISS": 5.07, "r²SCAN": 4.25}, {"member": "3.4 Å into the Si from interface 1, Si(001) under SiO₂ (at Si85, which was bonded to four Si)", "note": "In r²SCAN charge +1 lies 0.15 eV lower, by its relaxation alone, once the defect has moved to a site nearby, which isn't counted here. In r²SCAN charge 0 lies 0.69 eV lower, by its relaxation alone, once the defect has moved to a site nearby, which isn't counted here. In r²SCAN charge +2 is the lowest in part of the gap, by its relaxation alone, once the defect has moved to a site nearby, which isn't counted here. In HSE06 these atoms have left their sites in the clean stack, by up to 2.1 Å: in charge 0, −1 and −2, Si95 and Si98. The energies and levels of such a charge include that rearrangement. In charge −2 the atoms ended in different forms in HSE06 and r²SCAN, so part of their difference is one of structure.", "HSE06": 4.43, "HISS": 5.1, "r²SCAN": 4.09}, {"member": "2.1 Å into the Si from interface 1, Si(001) under SiO₂ (at Si95, which was bonded to four Si)", "note": "In HSE06's charge +2, +1, 0, −1 and −2 a neighbouring Si has moved into the vacant site and left its own, which makes another defect. In HSE06 these atoms have left their sites in the clean stack, by up to 2.6 Å: in charge +2, +1, 0 and −1, O208. The energies and levels of such a charge include that rearrangement. In HSE06's charge +2, +1, 0 and −1 the defect's rebonding has left Si99 short of a bond, about 4 Å away and 0.9 Å into the Si from interface 1, Si(001) under SiO₂. In charge +1 and −1 an unpaired electron is centred there. In HSE06's charge −2 the defect's rebonding has left Si82 short of a bond, about 5 Å away and 3.3 Å into the Si from interface 1, Si(001) under SiO₂. A carrier on such an atom counts as staying at the defect, but the place given and the model of the images don't follow it there. ", "HSE06": 2.77, "HISS": 3.17, "r²SCAN": 2.45}, {"member": "0.5 Å into the Si from interface 1, Si(001) under SiO₂ (at Si103, which was bonded to four Si)", "note": "In HSE06 these atoms have left their sites in the clean stack, by up to 2.2 Å: in charge 0, O200; in charge −2, Si95. The energies and levels of such a charge include that rearrangement. In HSE06's charge −2 the defect's rebonding has left Si85 short of a bond, about 4 Å away and 3.4 Å into the Si from interface 1, Si(001) under SiO₂. A carrier on such an atom counts as staying at the defect, but the place given doesn't follow it there.", "HSE06": 2.58, "HISS": 3.05, "r²SCAN": 2.28}], "agreement": {"margin": 0.05, "all methods": {"on_each_member's_sign": {"agree": 5, "disagree": 0}, "on_each_pair's_order": {"agree": 8, "disagree": 0, "too_close_to_tell": 2}}, "HISS against HSE06": {"on_each_member's_sign": {"agree": 5, "disagree": 0}, "on_each_pair's_order": {"agree": 9, "disagree": 0, "too_close_to_tell": 1}, "mean_difference": 0.59, "mean_absolute_difference_as_percent_of_the_mean_size": 15.7, "mean_absolute_difference_in_changes_between_members_as_percent_of_their_mean_size": 14.7}, "r²SCAN against HSE06": {"on_each_member's_sign": {"agree": 5, "disagree": 0}, "on_each_pair's_order": {"agree": 8, "disagree": 0, "too_close_to_tell": 2}, "mean_difference": -0.292, "mean_absolute_difference_as_percent_of_the_mean_size": 7.8, "mean_absolute_difference_in_changes_between_members_as_percent_of_their_mean_size": 8.9}}}, {"quantity": "the formation energy of charge −2, in eV, with atoms exchanged with their elements and the Fermi level at the valence edge of Si", "methods_and_checks": ["Plane-wave PAW DFT, with waves that fade out about a cutoff of 510 eV and end at 561, the one k-point (¼, ¼, ¼) and 0.01 eV of Gaussian smearing. The meta-GGA r²SCAN and the screened hybrid HSE06 each relaxed all the atoms, at a fixed lattice. Each cell is a periodic stack of 200 to 350 atoms or so, and a charge's images are corrected for in a model of layered dielectrics. Each charge has the lowest form that a search found near that site with the charge kept at the defect. Where a level lies outside the stack's gap, one of its charges is only metastable, and may lie several eV over a form that gives its carrier to the bands. A layer's band edges are calculated apart, in the same functional on a k-mesh, and lined up by the potential at its inner atoms. They are the bulk material's, and lack a thin layer's confinement, though a monolayer's are those of the lone sheet. A crystal's have r²SCAN's shift from spin–orbit coupling, which nothing else has, and a glass's lie in the tails of its bands. Against 10 measured levels of dangling bonds at Si and SiC under SiO₂, HSE06 was 0.58 eV off on average (28% of the gap). That failed our check, as it did no better between like cases than predicting no change. On Si its +1/0 levels were on average 0.31 eV too low (28%), and its 0/−1 levels 0.13 eV too high (12%). On SiC those of a C adatom over a second-layer C, which may not be the measured centre, were 2.01 eV too high (62%). Against 46 measured levels of main-group defects in bulk crystals, placed in the middle of such stacks' channels, HSE06 gave a value for 43, and was 0.13 eV off on average (7% of the gap). That missed our marks, but beat predicting no change between like cases. Against 24 measured levels of transition metals placed likewise, HSE06 was 0.18 eV off on average (13% of the gap). That passed our check. Against 9 measured levels in insulators, which are less surely assigned, HSE06 gave a value for 7, and was 0.54 eV off on average (8% of the insulator's calculated gap), mostly too low. That missed our marks, but beat predicting no change between like cases. Against 36 measured valence offsets at insulators, HSE06 was 0.73 eV off on average (36% of their size), mostly too low. That missed our marks, but beat predicting no change between like cases. HSE06's isotropic hyperfine couplings were a median of 22% from 9 measured ones. That missed our marks, but beat predicting no change between like cases. On SiO₂ on Si(001) (model 3): The disorder of so small a cell leaves a built-in field of about 0.5 V/nm in the film, in HSE06, which shifts its levels with depth."], "members": [{"member": "7.6 Å into the Si from interface 1, Si(001) under SiO₂ (at Si64, which was bonded to four Si)", "HSE06": 5.62, "HISS": 6.7, "r²SCAN": 5.04}, {"member": "4.9 Å into the Si from interface 1, Si(001) under SiO₂ (at Si79, which was bonded to four Si)", "note": "In r²SCAN charge 0 lies 0.53 eV lower, by its relaxation alone, once the defect has moved to a site nearby, which isn't counted here. In r²SCAN charge −1 lies 0.50 eV lower, by its relaxation alone, once the defect has moved to a site nearby, which isn't counted here. In charge −1 the atoms ended in different forms in HSE06 and r²SCAN, so part of their difference is one of structure.", "HSE06": 5.19, "HISS": 6.23, "r²SCAN": 4.6}, {"member": "3.4 Å into the Si from interface 1, Si(001) under SiO₂ (at Si85, which was bonded to four Si)", "note": "In r²SCAN charge +1 lies 0.15 eV lower, by its relaxation alone, once the defect has moved to a site nearby, which isn't counted here. In r²SCAN charge 0 lies 0.69 eV lower, by its relaxation alone, once the defect has moved to a site nearby, which isn't counted here. In r²SCAN charge +2 is the lowest in part of the gap, by its relaxation alone, once the defect has moved to a site nearby, which isn't counted here. In HSE06 these atoms have left their sites in the clean stack, by up to 2.1 Å: in charge 0, −1 and −2, Si95 and Si98. The energies and levels of such a charge include that rearrangement. In charge −2 the atoms ended in different forms in HSE06 and r²SCAN, so part of their difference is one of structure.", "HSE06": 5.73, "HISS": 6.73, "r²SCAN": 5.13}, {"member": "2.1 Å into the Si from interface 1, Si(001) under SiO₂ (at Si95, which was bonded to four Si)", "note": "In HSE06's charge +2, +1, 0, −1 and −2 a neighbouring Si has moved into the vacant site and left its own, which makes another defect. In HSE06 these atoms have left their sites in the clean stack, by up to 2.6 Å: in charge +2, +1, 0 and −1, O208. The energies and levels of such a charge include that rearrangement. In HSE06's charge +2, +1, 0 and −1 the defect's rebonding has left Si99 short of a bond, about 4 Å away and 0.9 Å into the Si from interface 1, Si(001) under SiO₂. In charge +1 and −1 an unpaired electron is centred there. In HSE06's charge −2 the defect's rebonding has left Si82 short of a bond, about 5 Å away and 3.3 Å into the Si from interface 1, Si(001) under SiO₂. A carrier on such an atom counts as staying at the defect, but the place given and the model of the images don't follow it there. ", "HSE06": 4.22, "HISS": 5.14, "r²SCAN": 3.63}, {"member": "0.5 Å into the Si from interface 1, Si(001) under SiO₂ (at Si103, which was bonded to four Si)", "note": "In HSE06 these atoms have left their sites in the clean stack, by up to 2.2 Å: in charge 0, O200; in charge −2, Si95. The energies and levels of such a charge include that rearrangement. In HSE06's charge −2 the defect's rebonding has left Si85 short of a bond, about 4 Å away and 3.4 Å into the Si from interface 1, Si(001) under SiO₂. A carrier on such an atom counts as staying at the defect, but the place given doesn't follow it there.", "HSE06": 4.45, "HISS": 5.34, "r²SCAN": 3.95}], "agreement": {"margin": 0.05, "all methods": {"on_each_member's_sign": {"agree": 5, "disagree": 0}, "on_each_pair's_order": {"agree": 9, "disagree": 0, "too_close_to_tell": 1}}, "HISS against HSE06": {"on_each_member's_sign": {"agree": 5, "disagree": 0}, "on_each_pair's_order": {"agree": 9, "disagree": 0, "too_close_to_tell": 1}, "mean_difference": 0.986, "mean_absolute_difference_as_percent_of_the_mean_size": 19.6, "mean_absolute_difference_in_changes_between_members_as_percent_of_their_mean_size": 11.9}, "r²SCAN against HSE06": {"on_each_member's_sign": {"agree": 5, "disagree": 0}, "on_each_pair's_order": {"agree": 10, "disagree": 0}, "mean_difference": -0.572, "mean_absolute_difference_as_percent_of_the_mean_size": 11.3, "mean_absolute_difference_in_changes_between_members_as_percent_of_their_mean_size": 5.0}}}, {"quantity": "the level 0/−2, in eV over the valence edge of Si", "methods_and_checks": ["Plane-wave PAW DFT, with waves that fade out about a cutoff of 510 eV and end at 561, the one k-point (¼, ¼, ¼) and 0.01 eV of Gaussian smearing. The meta-GGA r²SCAN and the screened hybrid HSE06 each relaxed all the atoms, at a fixed lattice. Each cell is a periodic stack of 200 to 350 atoms or so, and a charge's images are corrected for in a model of layered dielectrics. Each charge has the lowest form that a search found near that site with the charge kept at the defect. Where a level lies outside the stack's gap, one of its charges is only metastable, and may lie several eV over a form that gives its carrier to the bands. A layer's band edges are calculated apart, in the same functional on a k-mesh, and lined up by the potential at its inner atoms. They are the bulk material's, and lack a thin layer's confinement, though a monolayer's are those of the lone sheet. A crystal's have r²SCAN's shift from spin–orbit coupling, which nothing else has, and a glass's lie in the tails of its bands. Against 10 measured levels of dangling bonds at Si and SiC under SiO₂, HSE06 was 0.58 eV off on average (28% of the gap). That failed our check, as it did no better between like cases than predicting no change. On Si its +1/0 levels were on average 0.31 eV too low (28%), and its 0/−1 levels 0.13 eV too high (12%). On SiC those of a C adatom over a second-layer C, which may not be the measured centre, were 2.01 eV too high (62%). Against 46 measured levels of main-group defects in bulk crystals, placed in the middle of such stacks' channels, HSE06 gave a value for 43, and was 0.13 eV off on average (7% of the gap). That missed our marks, but beat predicting no change between like cases. Against 24 measured levels of transition metals placed likewise, HSE06 was 0.18 eV off on average (13% of the gap). That passed our check. Against 9 measured levels in insulators, which are less surely assigned, HSE06 gave a value for 7, and was 0.54 eV off on average (8% of the insulator's calculated gap), mostly too low. That missed our marks, but beat predicting no change between like cases. Against 36 measured valence offsets at insulators, HSE06 was 0.73 eV off on average (36% of their size), mostly too low. That missed our marks, but beat predicting no change between like cases. HSE06's isotropic hyperfine couplings were a median of 22% from 9 measured ones. That missed our marks, but beat predicting no change between like cases. On SiO₂ on Si(001) (model 3): The disorder of so small a cell leaves a built-in field of about 0.5 V/nm in the film, in HSE06, which shifts its levels with depth."], "members": [{"member": "4.9 Å into the Si from interface 1, Si(001) under SiO₂ (at Si79, which was bonded to four Si)", "note": "In r²SCAN charge 0 lies 0.53 eV lower, by its relaxation alone, once the defect has moved to a site nearby, which isn't counted here. In r²SCAN charge −1 lies 0.50 eV lower, by its relaxation alone, once the defect has moved to a site nearby, which isn't counted here. In charge −1 the atoms ended in different forms in HSE06 and r²SCAN, so part of their difference is one of structure.", "HSE06": 0.74, "HISS": 1.08, "TASK": 0.51, "r²SCAN": 0.52}, {"member": "0.5 Å into the Si from interface 1, Si(001) under SiO₂ (at Si103, which was bonded to four Si)", "note": "In HSE06 these atoms have left their sites in the clean stack, by up to 2.2 Å: in charge 0, O200; in charge −2, Si95. The energies and levels of such a charge include that rearrangement. In HSE06's charge −2 the defect's rebonding has left Si85 short of a bond, about 4 Å away and 3.4 Å into the Si from interface 1, Si(001) under SiO₂. A carrier on such an atom counts as staying at the defect, but the place given doesn't follow it there.", "HSE06": 1.9, "HISS": 2.26, "TASK": 1.87, "r²SCAN": 1.62}], "agreement": {"margin": 0.05, "HISS against HSE06": {"on_each_member's_sign": {"agree": 2, "disagree": 0}, "on_each_pair's_order": {"agree": 1, "disagree": 0}, "mean_difference": 0.35, "mean_absolute_difference_as_percent_of_the_mean_size": 26.5, "mean_absolute_difference_in_changes_between_members_as_percent_of_their_mean_size": 1.7}, "TASK against HSE06": {"on_each_member's_sign": {"agree": 2, "disagree": 0}, "on_each_pair's_order": {"agree": 1, "disagree": 0}, "mean_difference": -0.13, "mean_absolute_difference_as_percent_of_the_mean_size": 9.8, "mean_absolute_difference_in_changes_between_members_as_percent_of_their_mean_size": 17.2}, "r²SCAN against HSE06": {"on_each_member's_sign": {"agree": 2, "disagree": 0}, "on_each_pair's_order": {"agree": 1, "disagree": 0}, "mean_difference": -0.25, "mean_absolute_difference_as_percent_of_the_mean_size": 18.9, "mean_absolute_difference_in_changes_between_members_as_percent_of_their_mean_size": 5.2}}}]}